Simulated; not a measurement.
{"formula": "LiBa2B5O10", "space_group": "P2_1/m", "property": "band gap under pressure", "method": {"name": "r²SCAN, from cells of slightly less and more volume with the shape and atoms relaxed, at 0 K", "program": "dft", "known_error": "In our tests of r²SCAN on nine mostly stiff crystals without moments, the gap's dE/d ln V was on average 1.0 eV from the measured one and its dE/dP 7 meV per GPa, though a soft crystal's error per GPa can be many times that."}, "notes": ["The remaining notes are on the crystal's structure and ground state.", "The gap in r²SCAN is typically 20 to 30% too narrow, by our tests."], "structure": {"cell": {"a": 4.416, "b": 14.581, "c": 6.719, "beta": 104.31}, "sites": [["Li", "2e", 0.0125, 0.25, 0.0229], ["Ba", "4f", 0.3338, 0.5885, 0.6966], ["B", "2e", 0.2334, 0.25, 0.4974], ["B", "4f", 0.0484, 0.5796, 0.1779], ["B", "4f", 0.44, 0.1637, 0.8239], ["O", "2e", 0.0529, 0.25, 0.3053], ["O", "2e", 0.3775, 0.25, 0.9167], ["O", "4f", 0.1715, 0.5131, 0.3096], ["O", "4f", 0.2201, 0.6454, 0.1052], ["O", "4f", 0.2779, 0.0868, 0.8973], ["O", "4f", 0.3319, 0.1678, 0.5974]], "relaxed_in": "r²SCAN", "starting_structure": "a calculated one from the Materials Project"}, "values": {"gap_slope_with_pressure_meV_per_GPa": 29.3, "gap_slope_with_log_volume_eV": -2.2, "least_direct_gap_slope_with_log_volume_eV": -2.25, "hydrostatic_bulk_modulus_GPa": 75.1}, "ground_state": {"method": "r²SCAN", "program": "dft", "energy_above_hull_meV_per_atom": 0, "band_gap_eV": 5.52, "magnetic_order": "none"}, "notes_on_the_results": {"notes": ["With 2% less and more volume (steps of 0.02 in ln V), and the shape and atoms relaxed, the pressure changes by +1.57 and −1.43 GPa, which is a bulk modulus of 75.1 GPa. Each 1% of volume changes a by 0.20%, b by 0.51% and c by 0.31%, and the angles too.", "The r²SCAN gap changes by +41 meV when squeezed and by −47 meV when stretched, so dE/d ln V is −2.20 eV and dE/dP is 29.3 meV per GPa.", "The least direct gap changes by +41 meV when squeezed and by −48 meV when stretched, so its dE/d ln V is −2.25 eV and its dE/dP is 29.9 meV per GPa."]}, "run_times": {"this_property": ["r²SCAN relaxation in a fixed cell, 7 runs (36 atoms, 108 k-points): from 18 s (4 steps) to 52 s (6 steps) on 16 vCPUs (AMD EPYC), summing to 4.5 min.", "r²SCAN single point with band energies, 3 runs (36 atoms, bands at 36 k-points): from 8 s (24 k-points) to 12 s (20 k-points) on 16 vCPUs (AMD EPYC), summing to 30 s.", "Together these used 79 vCPU-minutes."]}}